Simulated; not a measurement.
{"formula": "Rb2Ag3PaBr12", "space_group": "R-3m", "property": "electric field gradients and quadrupole couplings", "method": {"name": "r²SCAN+rVV10", "program": "dft", "known_error": "These runs use's own PAW data, which differ from the ground state's."}, "notes": ["The gradients are for atoms at rest. Vzz is the tensor's principal value of largest size. A coupling is the size of eQVzz/h, for the isotope's tabulated quadrupole moment Q (Stone, IAEA, INDC(NDS)-0833, 2021). A site's number counts its element's sites in the structure's order.", "Spin–orbit coupling is left out, which can move the gradients at and beside Pa. In our tests it moved some heavy elements' by next to nothing, and Bi's in Bi₂Se₃ by over half.", "The remaining notes are on the crystal's structure and ground state.", "Few compounds of Pa have been made, so a missing competing phase is likelier than usual."], "caution": "Some of these results are doubtful; see the notes after them.", "structure": {"cell": {"a": 9.48, "c": 27.955}, "sites": [["Rb", "6c", 0, 0, 0.4261], ["Ag", "9d", 0.5, 0, 0.5], ["Pa", "3a", 0, 0, 0], ["Br", "18h", 0.136, 0.864, 0.945], ["Br", "18h", 0.1362, 0.8638, 0.1893]], "relaxed_in": "r²SCAN+rVV10", "starting_structure": "a calculated one from the Alexandria database"}, "values": {"sites": {"Rb": {"Vzz_1e21_V_per_m2": 3.01, "asymmetry": 0.0, "isotope": "87Rb", "quadrupole_coupling_size_MHz": 9.73, "highest_NQR_line_MHz": 4.86}, "Ag": {"Vzz_1e21_V_per_m2": 3.7, "asymmetry": 0.04}, "Pa": {"Vzz_1e21_V_per_m2": null}, "Br1": {"Vzz_1e21_V_per_m2": 8.82, "asymmetry": 0.19, "Vzz_axis": "towards a neighbouring Pa", "isotope": "79Br", "quadrupole_coupling_size_MHz": 65.9, "highest_NQR_line_MHz": 33.1}, "Br2": {"Vzz_1e21_V_per_m2": 37.2, "asymmetry": 0.42, "Vzz_axis": "at right angles to c", "isotope": "79Br", "quadrupole_coupling_size_MHz": 278, "highest_NQR_line_MHz": 143}}}, "ground_state": {"method": "r²SCAN+rVV10", "program": "dft", "energy_above_hull_meV_per_atom": 94, "magnetic_order": "none"}, "notes_on_the_results": {"notes": ["In 10²¹ V/m², Vzz comes out as +3.47 (asymmetry 0.00) at Pa. That isn't given as a value, since the f shell may be partly filled, and this calculation can't be relied on for which of its orbitals are filled.", "By Löwdin's projections in the DFT code, Br1's p orbital along the axis of Vzz holds 1.67 electrons, and the two across it 1.80 each on average; Br2's p orbital along the axis of Vzz holds 1.63 electrons, and the two across it 1.94 each on average. These counts move charge from anions to cations, so they compare only between sites with like neighbours, and to about 0.03 electron. In our tests such counts followed large changes of a gradient, but not always those of about 10%.", "At Rb and Ag, a coarser mesh of k-points may change the gradient by up to a quarter, or by 0.04 × 10²¹ V/m² where it is small.", "The remaining notes are on the crystal's structure and ground state.", "The crystal's strongest bonds, judged by their lengths, formed layers before its relaxation, and now form a three-dimensional network.", "The ground state's bands, in r²SCAN+rVV10, touch or overlap only slightly, and that functional can close a real gap."]}, "run_times": {"this_property": ["r²SCAN+rVV10 single point with electric field gradients (18 atoms, 320 k-points): 2.4 min on 4 vCPUs (Intel Xeon).", "r²SCAN+rVV10 single point with electric field gradients on a coarser k-mesh as a check (18 atoms, 162 k-points): 76 s on 4 vCPUs (Intel Xeon).", "r²SCAN+rVV10 single point (18 atoms, 4×4×4 k-mesh): 35 s on 16 vCPUs (Intel Xeon).", "Together these used 24 vCPU-minutes."]}}